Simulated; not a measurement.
{"formula": "Li2W2O7", "space_group": "P-1", "property": "point defect", "of": {"defect": "Zn on Li's site", "site": ["Li", "2i", 0.1409, 0.5024, 0.7666]}, "method": {"name": "HSE06 supercell at one k-point, with the atoms held where r²SCAN left them after a search in PBEsol, and corrected for its size", "program": "VASP 6.6.1, with our DFT code for the band gap and the permittivities, and pydefect 0.10.1 for the correction"}, "notes": ["Charges from +1 to −1 were calculated, in a supercell of 88 atoms whose images lie 9.6 Å apart. There, at one mean-value k-point, away from Γ, VASP relaxed eleven defect structures with PBEsol, and then, with r²SCAN, the best at each charge that the defect held. A relaxation stops, often at its first step in the second functional, once it is predicted to gain under 4 meV more in the first or 8 meV in the second, and that gain is counted. One that runs out of steps may have up to 50 meV left. The size correction (after Kumagai and Oba) uses a static permittivity of 5.9 to 11.6 by axis. Of two sites it is on the one that is lowest at a charge of +1, by 0.11 eV in PBEsol. Its other charges were started only there, and on another site its levels may differ.", "Only the nearest neighbours are listed, so longer bonds may be left out.", "In such a compound of W, HSE06's gap may be too wide as well as too narrow, and the levels' depths err with it.", "The remaining notes are on the crystal's structure and ground state.", "In a wide-gap oxide of Ti, V, Nb, Ta, Mo or W, the gap in r²SCAN is typically 0 to 15% below the measured edge of absorption, by our tests."], "caution": "Some of these results are doubtful; see the notes after them.", "values": {"host_band_gap_eV": 5.11, "stable_charges": [1, 0], "further_charges_may_be_stable": true, "transition_levels": [{"charges": "+1/0", "above_valence_band_eV": 4.11, "below_conduction_band_eV": 1.01}]}, "structure": {"cell": {"a": 5.06, "b": 7.049, "c": 8.33, "alpha": 69.66, "beta": 77.44, "gamma": 84.82}, "sites": [["Li", "2i", 0.3093, 0.2394, 0.4046], ["Li", "2i", 0.1409, 0.5024, 0.7666], ["W", "2i", 0.1873, 0.9507, 0.8354], ["W", "2i", 0.3017, 0.7466, 0.3221], ["O", "2i", 0.0497, 0.1063, 0.6323], ["O", "2i", 0.0799, 0.7118, 0.8679], ["O", "2i", 0.1801, 0.9144, 0.0749], ["O", "2i", 0.1789, 0.5217, 0.3201], ["O", "2i", 0.3553, 0.6868, 0.5362], ["O", "2i", 0.3529, 0.2522, 0.7999], ["O", "2i", 0.4607, 0.0623, 0.266]], "relaxed_in": "r²SCAN", "starting_structure": "a calculated one from the Materials Project"}, "ground_state": {"method": "r²SCAN", "program": "our DFT code", "energy_above_hull_meV_per_atom": 0, "magnetic_order": "none"}, "notes_on_the_results": {"notes": ["VASP then ran HSE06 on two of the defect's structures and on the perfect cell, with the atoms held. Those are the states that were stable in r²SCAN or might become so, and the hybrid hasn't tested any other charge. The valence-band top is the perfect cell's highest level, moved by r²SCAN's step from its k-point to the true top, and the gap of 5.1 eV is HSE06's by our DFT code. These values leave out spin–orbit coupling, which narrows the ground state's gap by 0.03 eV.", "As the Fermi level rises through the gap, the defect's charge goes from +1 to 0. (+1/0) lies 4.11 eV above the valence-band top and 1.01 eV below the conduction-band bottom. No negative state was found to be stable in the gap (but no starting structure put a second electron into the first one's distortion).", "Counting from the valence-band top, the study from r²SCAN's energies, in the same gap, has (+1/0) at 3.67 eV. That study's energy at a charge of 0 isn't plain r²SCAN's, whose self-interaction tends to spread a carrier. The trapped electron's energy is taken from its orbital, as calculated in the same structure without that carrier.", "At a charge of +1, it has 4 O at 1.89 to 2.05 Å, where Li had 4 O at 1.91 to 2.04 Å. At a charge of 0, with one unpaired electron and 77% of the atoms' spin on one W, it has 4 O at 1.92 to 2.03 Å, where Li had 4 O at 1.91 to 2.04 Å.", "With self-interaction taken out, the study in r²SCAN traps an electron 1.44 eV from the conduction-band bottom, at a charge of 0. Methods can differ by half an eV or more on such a carrier, even on one structure.", "At a charge of −1 the extra electrons spread widely from each of the search's usual starting structures that settled in PBEsol, whose conduction band lies too low. A DX centre isn't ruled out.", "The remaining notes are on the crystal's structure and ground state.", "The crystal's relaxation moved far from the starting structure."], "on_the_method": {"known_error": "Twenty donors' levels were 0.13 eV from measured ones on average, but the eight deeper than 0.1 eV were 0.3 off and the worst 1.2."}}, "run_times": {"this_property": ["Our DFT code, r²SCAN single point (22 atoms, 45 k-points): 18 s on 4 vCPUs (AMD EPYC).", "Our DFT code, HSE06 single point with band energies (22 atoms, 24 k-points, bands at 4 k-points): 87 s on 16 vCPUs (AMD EPYC).", "Our DFT code, r²SCAN single point with band energies (22 atoms, 72 k-points, bands at 4 k-points): 10 s on 16 vCPUs (AMD EPYC).", "Our DFT code, r²SCAN DFPT Γ-point phonons, permittivity and Born charges with their ground state (22 atoms, 45 k-points, further k-points of its own for the field's response): 45 s on 16 vCPUs (AMD EPYC).", "pydefect, finite-size charge corrections, 18 runs: 2 to 5 s each on 4 vCPUs (AMD EPYC), summing to 50 s.", "Its runs, timed or not, include those on the perfect crystal, and the semilocal search for the defect's structures."]}}